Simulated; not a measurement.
{"formula": "C14H13N5O5", "space_group": "P-1", "property": "orbital make-up of the electronic states", "method": {"name": "r²SCAN+rVV10, with Löwdin's projections of the states", "program": "our DFT code", "known_error": "In our tests on 61 crystals, our DFT code and VASP agreed within 0.05 eV on a centre and 1 point on a share nine times in ten, but another choice of orbitals often changes a share by 10 to 60% of itself, and typically moves a centre by 0.1 eV, or by 0.3 for an early metal's d and 0.7 for a metal's p."}, "notes": ["Our DFT code projects the states on free atoms' orbitals, made orthogonal by Löwdin's method, and our own script averages over energy, so counts and shares are approximate.", "A shell's centre is the mean energy of the middle 80% of its filled states, over all its element's atoms, and its marks are the means around their 10% and 90% points. Its count includes its share of the bonds, so a formally empty shell has one too.", "Energies are from the valence-band top, and states are counted down to −12 eV. A shell may have gaps between its marks, so its centre is a mean and needn't be a level. Weight in a distant band can pull a mark far out, and the centre too.", "The shares of the highest filled and the lowest empty state are means over any states that are degenerate with them. Those within 0.3 eV can differ, since a flatter band nearby can outweigh that state.", "The rest of the states lies in shells that aren't named, such as most elements' outer s, or in no orbital, as between the atoms."], "caution": "Some of these results are doubtful; see the notes after them.", "structure": {"cell": {"a": 5.814, "b": 7.672, "c": 16.149, "alpha": 82.38, "beta": 81.01, "gamma": 86.44}, "sites": [["C", "2i", 0.0386, 0.4538, 0.1149], ["C", "2i", 0.0309, 0.4839, 0.807], ["C", "2i", 0.0707, 0.2212, 0.5222], ["C", "2i", 0.1015, 0.9716, 0.1008], ["C", "2i", 0.1086, 0.0574, 0.2458], ["C", "2i", 0.1638, 0.5025, 0.2333], ["C", "2i", 0.2074, 0.5481, 0.312], ["C", "2i", 0.2184, 0.9768, 0.1768], ["C", "2i", 0.2306, 0.6957, 0.5524], ["C", "2i", 0.2702, 0.4042, 0.1132], ["C", "2i", 0.2946, 0.6253, 0.4679], ["C", "2i", 0.4195, 0.9938, 0.319], ["C", "2i", 0.4413, 0.9012, 0.1822], ["C", "2i", 0.458, 0.0918, 0.7459], ["H", "2i", 0.0645, 0.8803, 0.7543], ["H", "2i", 0.0425, 0.9307, 0.9016], ["H", "2i", 0.0679, 0.5584, 0.9327], ["H", "2i", 0.071, 0.1539, 0.3956], ["H", "2i", 0.0316, 0.8422, 0.1014], ["H", "2i", 0.225, -0.0063, 0.0426], ["H", "2i", 0.2029, 0.4383, 0.7813], ["H", "2i", 0.2862, 0.1503, 0.7392], ["H", "2i", 0.3245, 0.4825, 0.4751], ["H", "2i", 0.3726, 0.5014, 0.3328], ["H", "2i", 0.4523, 0.6858, 0.4325], ["H", "2i", 0.4933, 0.0059, 0.3755], ["H", "2i", 0.4667, 0.1624, 0.8703], ["O", "2i", 0.255, 0.1566, 0.5399], ["O", "2i", 0.3491, 0.4315, 0.1845], ["O", "2i", 0.3592, 0.322, 0.9832], ["O", "2i", 0.3431, 0.6752, 0.6106], ["O", "2i", 0.381, 0.7292, 0.931], ["N", "2i", 0.0202, 0.7852, 0.5514], ["N", "2i", 0.0481, 0.6409, 0.3539], ["N", "2i", 0.0901, 0.6784, 0.4281], ["N", "2i", 0.2063, 0.0664, 0.3147], ["N", "2i", 0.4264, 0.3278, 0.0521]], "relaxed_in": "r²SCAN+rVV10", "starting_structure": "a measured one from the Crystallography Open Database"}, "values": {"filled_shells": {"C 2p": {"electrons_per_atom": 2.6, "centre_eV": -5.31, "lower_mark_eV": -9.8, "upper_mark_eV": -1.4}, "H 1s": {"electrons_per_atom": 0.7, "centre_eV": -5.96, "lower_mark_eV": -10.0, "upper_mark_eV": -2.9}, "O 2p": {"electrons_per_atom": 4.4, "centre_eV": -4.02, "lower_mark_eV": -8.5, "upper_mark_eV": -1.3}, "N 2p": {"electrons_per_atom": 3.1, "centre_eV": -5.46, "lower_mark_eV": -10.2, "upper_mark_eV": -1.1}}, "shares_within_0.3_eV_of_the_valence_band_top_percent": {"C 2p": 48, "N 2p": 33, "O 2p": 16, "H 1s": 2, "the rest": 1}, "shares_within_0.3_eV_of_the_conduction_band_bottom_percent": {"O 2p": 39, "N 2p": 31, "C 2p": 26, "H 1s": 1, "the rest": 3}, "shares_of_the_highest_filled_state_percent": {"C 2p": 47, "N 2p": 35, "O 2p": 15, "H 1s": 2, "the rest": 1}, "shares_of_the_lowest_empty_state_percent": {"O 2p": 42, "N 2p": 30, "C 2p": 25, "H 1s": 1, "the rest": 3}}, "ground_state": {"method": "r²SCAN+rVV10", "program": "our DFT code", "energy_above_hull_meV_per_atom": 346, "magnetic_order": "none"}, "notes_on_the_results": {"notes": ["What a shell has below the lowest energy that is counted, as in the 2s bands of N, O and F, is left out, so its count can be short. That limit may run through a band here, so the marks and centres of N 2p may depend on it.", "The remaining notes are on the crystal's structure and ground state.", "Its volume ends 5% smaller than in the measured structure from which it began. The calculation leaves out thermal and zero-point expansion.", "In our tests on crystals of molecules, so narrow a gap in r²SCAN+rVV10 was typically 25 to 40% narrower than HSE06's, which may itself be too narrow."]}, "run_times": {"this_property": ["Our DFT code, r²SCAN+rVV10 single point with density of states (74 atoms, 60 k-points, 320-point k-mesh for the density of states): 3.4 min on 16 vCPUs (AMD EPYC)."]}}